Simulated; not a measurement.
{"formula": "Li2GeTeO6", "space_group": "R3", "property": "elastic stiffness", "method": {"name": "r²SCAN, from the stresses under strains of about 1% with the atoms relaxed, at 0 K", "program": "dft", "known_error": "In our tests of r²SCAN on semiconductors and insulators without moments, the bulk modulus was typically 6% from the measured one (167 crystals), and the shear modulus 4%, mostly too high (57)."}, "notes": ["The constants are the independent ones, in Voigt's notation, with x along a and y in the plane of a and b.", "The first three moduli are a polycrystal's, as Hill's means of Reuss's and Voigt's bounds, and they give the sound speeds and the Debye temperature. The hydrostatic bulk modulus is a single crystal's, in the limit of zero pressure. The minimum conductivity is Cahill's estimate of what vibrations alone would carry in the same solid fully disordered, at high temperature, and isn't the crystal's.", "An elastically stable crystal can still have unstable vibrations.", "The values leave out spin–orbit coupling.", "The remaining notes are on the crystal's structure and ground state.", "The gap in r²SCAN is typically 20 to 30% too narrow, by our tests."], "caution": "Some of these results are doubtful; see the notes after them.", "values": {"bulk_modulus_GPa": 92.2, "shear_modulus_GPa": 39.4, "young_modulus_GPa": 103, "poisson_ratio": 0.31, "elastically_stable": true, "elastic_constants_GPa": {"C11": 281, "C12": 110, "C13": 16.2, "C33": 111, "C44": 12.4, "C14": 11.7, "C15": 5.7}, "density_g_per_cm3": 4.96, "hydrostatic_bulk_modulus_GPa": 78.0, "bulk_modulus_bounds_GPa": [78.0, 106], "shear_modulus_bounds_GPa": [21.3, 57.5], "universal_anisotropy_index": 8.9, "bulk_over_shear_modulus": 2.34, "young_moduli_along_x_y_z_GPa": [210, 210, 109], "linear_compressibilities_along_x_y_z_per_TPa": [2.21, 2.21, 8.39], "longitudinal_sound_speed_km_per_s": 5.4, "transverse_sound_speed_km_per_s": 2.82, "mean_sound_speed_km_per_s": 3.15, "debye_temperature_K": 430, "minimum_lattice_thermal_conductivity_W_per_m_K": 1.3}, "structure": {"cell": {"a": 5.011, "c": 14.324}, "sites": [["Li", "3a", 0, 0, 0], ["Li", "3a", 0, 0, 0.2652], ["Ge", "3a", 0, 0, 0.4708], ["Te", "3a", 0, 0, 0.7905], ["O", "9b", 0.0147, 0.6395, 0.0552], ["O", "9b", 0.039, 0.3397, 0.5377]], "relaxed_in": "r²SCAN", "starting_structure": "a calculated one from the Materials Project"}, "ground_state": {"method": "r²SCAN", "program": "dft", "energy_above_hull_meV_per_atom": 0, "magnetic_order": "none"}, "notes_on_the_results": {"notes": ["The crystal is so anisotropic that its polycrystal's moduli are only a rough guide."]}, "run_times": {"this_property": ["r²SCAN relaxation in a fixed cell for the elastic constants, 4 runs (10 atoms, 200 k-points): from 12 s to 22 s (both of those: 5 steps) on 16 vCPUs (AMD EPYC), summing to 70 s.", "r²SCAN relaxation in a fixed cell for the elastic constants (10 atoms, 200 k-points, 4 steps): 26 s on 4 vCPUs (Intel Xeon Platinum 8488C).", "Together these used 20 vCPU-minutes."]}}